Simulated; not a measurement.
{"formula": "CoTa2O6", "space_group": "P4_2/mnm", "property": "relaxed structure and ground state", "method": {"name": "PBEsol", "program": "dft", "in_general": "The crystal is relaxed with density functional theory in a plane-wave PAW code, using PBEsol, a GGA functional, with spin. DFT starts from a learned potential's guess (PET-MAD or PET-OMat) where that lies near the starting structure, and from the starting structure too where the guess goes far. A few collinear magnetic orders are tried wherever a moment survives, and the relaxation keeps the starting symmetry unless such an order lowers it. All this is at 0 K, for perfectly ordered crystals, without zero-point energy, spin–orbit coupling, a Hubbard U or long-range dispersion forces."}, "values": {"volume_Å3_per_atom": 11.28, "density_g_per_cm3": 8.46, "formation_energy_eV_per_atom": -2.398, "band_gap_eV": 0.29, "least_direct_gap_eV": 0.29, "magnetic_order": "antiferromagnetic", "net_spin_moment_μB_per_formula_unit": 0.0, "largest_atomic_spin_moment_μB": 2.44}, "structure": {"cell": {"a": 4.75, "c": 8.996}, "sites": [["Co", "2a", 0, 0, 0], ["Ta", "4e", 0, 0, 0.3297], ["O", "4f", 0.3082, 0.3082, 0], ["O", "8j", 0.2951, 0.2951, 0.3269]], "relaxed_in": "PBEsol", "starting_structure": "a measured one from the Crystallography Open Database", "before_relaxation": {"space_group": "P4_2/mnm", "cell": {"a": 4.736, "c": 9.171}, "sites": [["Co", "2a", 0, 0, 0], ["Ta", "4e", 0, 0, 0.3304], ["O", "4f", 0.3109, 0.3109, 0], ["O", "8j", 0.2967, 0.2967, 0.3255]]}}, "measured": ["Measured at an unlisted temperature: a = 4.736 Å and c = 9.171 Å (Reimers et al., Journal of Solid State Chemistry 83, 20, 1989; COD 1530640). The relaxed volume is 1.3% smaller. In the measured cell, the relaxed fractional coordinates put every atom within 0.02 Å of its measured place."], "notes_on_the_results": {"notes": ["Relaxed CoTa₂O₆: space group P4_2/mnm, 18 atoms in the primitive cell, 11.28 Å³ per atom, 8.46 g/cm³", "Neighbours: Co has 6 O (2 at 2.07 and 4 at 2.08 Å) [CoO₆ octahedron, angles 83 to 97°]. Ta has 6 O (2 at 1.97, 2 at 1.98 and 2 at 2.00 Å) [TaO₆ octahedron, angles 80 to 96°]. O1 has 2 Ta at 2.00 Å and 1 Co at 2.07 Å. O2 has 2 Ta at 1.97 and 1.98 Å and 1 Co at 2.08 Å. The shortest Co–Ta distance is 2.97 Å and Ta–Ta 3.06 Å.", "Formation energy: −2.398 eV per atom, from ferromagnetic hcp Co (space group P6_3/mmc), bcc Ta (space group Im-3m) and O₂ molecules.", "Magnetism: antiferromagnetic, with no net moment. Spins are opposed in half of the Co–Co pairs at 4.75 Å and in half at 5.61 Å. The spins form (100) layers 2.4 Å apart, two up and two down. The moments within atomic spheres, whose radii are about 0.4 of each atom's shortest bond and so grow with it, are Co ±2.44, O1 ±0.04, O2 ±0.05 μB.", "This is the lowest state found from six collinear starts. On the structure relaxed from parallel spins, rougher runs with fewer k-points give the states these energies in meV per Co, by the share of Co–Co pairs that are opposed: this order (half at 4.75 Å and half at 5.61 Å), −8.3; parallel, 0; all at 4.75 Å and half at 5.61 Å, +2.6; none at 4.75 Å and half at 5.61 Å, +4.0. With each relaxed and with the full k-points, this state lies 8.4 meV per Co below parallel spins. The list leaves out further states, from +8.2 up.", "Band gap (PBEsol): 0.29 eV, direct. That is in the zone of the magnetic cell, which is twice as large as the crystal's primitive cell and folds its bands."]}, "run_times": {"this_calculation": ["PBEsol single point, 9 runs: from 5 s (18 atoms, 64 k-points, light settings) to 40 s (36 atoms, 32 k-points, spin-polarised, light settings) on 4 vCPUs (AMD EPYC), summing to 2.4 min.", "PBEsol single point, 2 runs (36 atoms, 96 k-points, spin-polarised): 14 to 36 s each on 16 vCPUs (AMD EPYC).", "PBEsol relaxation, 2 runs (spin-polarised): 7 s (18 atoms, 100 k-points, 6 steps) and 73 s (36 atoms, 96 k-points, 5 steps) on 16 vCPUs.", "PBEsol single point with band energies, 2 runs (36 atoms, 96 k-points, spin-polarised): 38 s (bands at 4 k-points) and 1.9 min (bands at 61 k-points) on 16 vCPUs (Intel Xeon).", "Together these used 84 vCPU-minutes."]}}